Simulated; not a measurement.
{"subject": "A step of wet etching: the Ge–O bond of Ge(OH)₃–OSiH₃, attacked in water by NH₂OH, by its O, with 3 further water molecules", "context": "The cluster is a free molecule that stands for one site of SiGe's oxide, with no lattice to hold it. The etchant is met in hydroxylamine strippers. Clusters and etchants are crossed systematically, so this needn't be a workable etch, and one step's rate isn't a film's etch rate.", "cluster_smiles": "[OH][Ge:1]([OH])([OH])[O:2][SiH3]", "etchant_smiles": "[OH:3]N", "numbered_atoms": "1 is the centre, 2 leaves it, and 3 or an atom like it attacks. Protons on N, O, S and halogens are free to move, so the names are of the starting forms.", "total_charge": 0, "method": {"search": "A learned potential (OrbMol-v2), with a correction for the solvent that we fitted to DFT, searched at random for the complexes, intermediates and saddles, with protons passing directly or by way of the other molecules. It kept only paths on which the named etchant breaks the named bond, though a water may bind the centre too, and which leave the cluster's other bonds whole. So an attack by another of the molecules, on another bond or on a capping group may be faster. Most of that search ran on a quicker network that we taught to copy the potential, which then refined the lowest. All structures are closed shells, so no path by way of radicals, or of the solid's own electrons and holes, was searched.", "structures_and_vibrations": "B3LYP-D4 in PySCF, in a C-PCM continuum of water with SMD's radii (but at least 2 Å for metals), then converged the lowest candidates, followed each saddle downhill to both its ends by relaxations in short steps, and gave the vibrations, by differences of its forces. Its basis is def2-SVP on H to F, and def2-TZVP on heavier atoms without the main groups' f functions, with diffuse functions on N, chalcogens and halogens. Every structure, vibration and energy here is from DFT or beyond. ", "energies": "Final energies are single points by PySCF, in the def2-TZVPD basis with density fitting, in SMD's continuum of water at 25 °C, with SMD18's radii for Br and I and at least 2 Å for each metal. Elements past Kr have def2's scalar-relativistic core potentials, and there is no other relativity, no spin–orbit coupling and no counterpoise correction. The second continuum is C-PCM, with 1.2 times the van der Waals radii (1.32 Å for H, and at least 2.4 Å for metals) and no surface tensions. The values in a vacuum are on the same structures. There most ions with two or more negative charges don't bind their last electrons, which only the basis holds in. CCSD(T) is a composite estimate of its basis limit in a vacuum, with ωB97M-V's solvation energy added: Hartree–Fock in quadruple zeta, MP2's correlation extrapolated from triple and quadruple zeta (both by PySCF), and Psi4's DLPNO-CCSD(T) less its local MP2 in triple zeta, with its normal cut-offs, but for a tight one on pairs and looser ones on triples. The bases are jun-cc-pV(n+d)Z for H, B to F and Al to Cl, cc-pwCVnZ for the d block, and aug-cc-pwCVnZ less its highest diffuse shell for the heavier p block, with core potentials from Cu on. The d block's outer cores and the heavier p block's d shells are correlated, and other cores are frozen. On 14 small reactions of ours, the local approximation was 0.014 eV (0.6% of their mean size) from canonical CCSD(T) on average, and at most 0.04 eV (3%), and bound every complex a little too weakly.", "charges_and_bond_orders": "Charges, Wiberg's bond orders (both in intrinsic atomic orbitals) and frontier levels are ωB97M-V's in SMD. Atoms are numbered by their lines in that point's own structure, and angles are in degrees.", "free_energies": "A free energy adds to each method's energy the zero-point and thermal terms of a rigid rotor and harmonic oscillator, with Grimme's free-rotor entropy for soft modes, at 1 mol/L. Each state is the lowest arrangement that was found for it, with no symmetry number or entropy of conformers, so values are for one bond. Changes of conformer and of hydrogen bonds, the moves of protons away from an intermediate's centre or within the reactants' and products' complexes, and a metal's uptake of water are all taken to be fast.", "barriers_and_rates": "The barrier is the largest rise in free energy along the path, from the separate reactants, their complex, or any intermediate that is reached before that rise's top. B3LYP-D4, with estimated thermal terms, judges which minima off the path are so reached. But where such a minimum seemed deep enough to raise the barrier, and its way in lay within about 30 kJ/mol of that top, ωB97M-V at 25 °C settles it for all methods. Every method's barrier is along the path that is lowest by ωB97M-V, which needn't be its own lowest. Rates are Eyring's, with no tunnelling or recrossing. The continuum is that of pure water at 25 °C at every temperature, which is a rough stand-in for a hot or concentrated bath, and its own entropy is counted in the energy. Bringing molecules together costs a gas's entropy here, so a barrier from the separate reactants probably grows too fast with temperature, by roughly 15 kJ/mol in 100 K, and these rates give no reliable activation energy."}, "known_errors": "These calculations missed their check against measurements, in every method. On 31 measured rates of molecules in water, ωB97M-V's barriers are 13 kJ/mol (17%) off on average, which is over a hundredfold in rate. It orders 49 of 53 clearly different pairs of molecules' rates rightly, but its differences are about as far off as the measured ones are large. Against 19 etch rates of Si, Ge and their compounds, each taken as one site's barrier, it's 27 kJ/mol (30%) off, and orders only 16 of 21 clear pairs rightly, so it doesn't predict selectivities. Its 22 activation energies are 30 kJ/mol (51%) too low on average. No molecule tested an oxidation, fluoride's attack on Si, or any bond of Si or Ge but Si–O, and nothing tested HfO₂, ZrO₂, a low-k film or any III–V compound but AlN. In our own tests, three new searches in place of the one, with an earlier and less thorough way of following them up, moved 102 barriers by 4 kJ/mol (6%) on average, 13 of them by over 10, and by at most 26. Converging and vibrating the structures again in a triple-zeta basis on every atom moved 21 smaller cases' barriers by 1.2 kJ/mol (1.4%) on average, and by at most 4. The forces leave out the grid's response. Adding it, on a finer grid, moved 34 structures' free energies by 0.3 kJ/mol on average (0.4% of a typical barrier), and by at most 3.", "separate_reactants": {"about": "The zero of every level is the cluster alone at 1 mol/L, and the etchant together with its waters at 1 mol/L, each in the continuum.", "cluster": {"centre": "Ge2", "centre's_charge": 1.8, "centre's_neighbours": [{"atoms": "Ge2–O5", "group": "O(Si), which leaves", "length_ang": 1.762, "bond_order": 0.74, "charge": -0.98, "hydrogen_bonds_accepted": 0}, {"atoms": "Ge2–O1", "group": "OH", "length_ang": 1.772, "bond_order": 0.78, "charge": -0.86, "hydrogen_bonds_accepted": 0, "angle_from_the_leaving_atom": 102}, {"atoms": "Ge2–O3", "group": "OH", "length_ang": 1.771, "bond_order": 0.78, "charge": -0.87, "hydrogen_bonds_accepted": 0, "angle_from_the_leaving_atom": 113}, {"atoms": "Ge2–O4", "group": "OH", "length_ang": 1.771, "bond_order": 0.78, "charge": -0.87, "hydrogen_bonds_accepted": 0, "angle_from_the_leaving_atom": 112}], "highest_filled_eV": -11.138, "lowest_empty_eV": 0.47, "imaginary_modes_counted_as_real_per_cm": ["2i"]}, "etchant_with_its_waters": {"molecules": "H₃NO + 3 H₂O", "highest_filled_eV": -10.059}}, "mechanism": "associative: the centre takes a new group, and the bond breaks afterwards", "lowest_path_found": [{"point": "the reactants' complex", "molecules": "GeSiH₆O₄ + H₃NO + 3 H₂O", "free_energy_at_25_C_kJ_per_mol": {"ωB97M-V": 23.6, "PBE0-D3(BJ)": 14.8, "r²SCAN-D4": 10.5, "LC-ωPBE-D3(BJ)": 22.4, "ωB97M-V in C-PCM": 25.2}, "energy_without_thermal_terms_by_ωB97M-V_kJ_per_mol": -45.3, "centre": "Ge2", "centre's_charge": 1.77, "centre's_neighbours": [{"atoms": "Ge2–O5", "group": "O(Si), which leaves", "length_ang": 1.764, "bond_order": 0.75, "charge": -0.98, "hydrogen_bonds_accepted": 0}, {"atoms": "Ge2–O1", "group": "OH", "length_ang": 1.774, "bond_order": 0.79, "charge": -0.89, "hydrogen_bonds_accepted": 0, "angle_from_the_leaving_atom": 107}, {"atoms": "Ge2–O3", "group": "OH", "length_ang": 1.762, "bond_order": 0.81, "charge": -0.91, "hydrogen_bonds_accepted": 0, "angle_from_the_leaving_atom": 106}, {"atoms": "Ge2–O4", "group": "OH", "length_ang": 1.784, "bond_order": 0.74, "charge": -0.87, "hydrogen_bonds_accepted": 1, "angle_from_the_leaving_atom": 107}]}, {"point": "saddle 1", "what": "Between the two ends of its descents, Ge2–O7 forms.", "unstable_mode_per_cm": "56i", "that_mode_mostly_changes": ["Ge2–O7"], "free_energy_at_25_C_kJ_per_mol": {"ωB97M-V": 40.0, "PBE0-D3(BJ)": 37.8, "r²SCAN-D4": 30.0, "LC-ωPBE-D3(BJ)": 42.5, "ωB97M-V in C-PCM": 39.1}, "energy_without_thermal_terms_by_ωB97M-V_kJ_per_mol": -30.0, "centre": "Ge2", "centre's_charge": 1.75, "centre's_neighbours": [{"atoms": "Ge2–O5", "group": "O(Si), which leaves", "length_ang": 1.792, "bond_order": 0.68, "charge": -0.98, "hydrogen_bonds_accepted": 1}, {"atoms": "Ge2–O1", "group": "OH", "length_ang": 1.767, "bond_order": 0.8, "charge": -0.88, "hydrogen_bonds_accepted": 0, "angle_from_the_leaving_atom": 113}, {"atoms": "Ge2–O3", "group": "OH", "length_ang": 1.799, "bond_order": 0.72, "charge": -0.89, "hydrogen_bonds_accepted": 0, "angle_from_the_leaving_atom": 103}, {"atoms": "Ge2–O4", "group": "OH", "length_ang": 1.763, "bond_order": 0.81, "charge": -0.88, "hydrogen_bonds_accepted": 0, "angle_from_the_leaving_atom": 115}, {"atoms": "Ge2–O7", "group": "O(N)", "length_ang": 2.718, "bond_order": 0.12, "charge": -0.63, "hydrogen_bonds_accepted": 2, "angle_from_the_leaving_atom": 74}]}, {"point": "intermediate 1", "what": "an adduct", "molecules": "GeSiH₉NO₅ + 3 H₂O", "free_energy_at_25_C_kJ_per_mol": {"ωB97M-V": 10.7, "PBE0-D3(BJ)": 14.5, "r²SCAN-D4": 1.8, "LC-ωPBE-D3(BJ)": 15.1, "ωB97M-V in C-PCM": 9.8}, "energy_without_thermal_terms_by_ωB97M-V_kJ_per_mol": -64.4, "centre": "Ge2", "centre's_charge": 1.71, "centre's_neighbours": [{"atoms": "Ge2–O5", "group": "O(Si), which leaves", "length_ang": 1.877, "bond_order": 0.56, "charge": -0.99, "hydrogen_bonds_accepted": 1}, {"atoms": "Ge2–O1", "group": "OH", "length_ang": 1.798, "bond_order": 0.73, "charge": -0.87, "hydrogen_bonds_accepted": 0, "angle_from_the_leaving_atom": 92}, {"atoms": "Ge2–O3", "group": "OH", "length_ang": 1.806, "bond_order": 0.71, "charge": -0.88, "hydrogen_bonds_accepted": 0, "angle_from_the_leaving_atom": 93}, {"atoms": "Ge2–O4", "group": "OH", "length_ang": 1.816, "bond_order": 0.69, "charge": -0.85, "hydrogen_bonds_accepted": 1, "angle_from_the_leaving_atom": 92}, {"atoms": "Ge2–O7", "group": "O(N)", "length_ang": 1.971, "bond_order": 0.47, "charge": -0.62, "hydrogen_bonds_accepted": 0, "angle_from_the_leaving_atom": 179}]}, {"point": "saddle 2", "what": "Between the two ends of its descents, Ge2–O5 breaks and H18 moves from N8 to O5.", "unstable_mode_per_cm": "122i", "that_mode_mostly_changes": ["N8–H18", "Ge2–O5", "O5–H18"], "free_energy_at_25_C_kJ_per_mol": {"ωB97M-V": 60.1, "PBE0-D3(BJ)": 58.5, "r²SCAN-D4": 48.5, "LC-ωPBE-D3(BJ)": 63.7, "ωB97M-V in C-PCM": 67.2}, "energy_without_thermal_terms_by_ωB97M-V_kJ_per_mol": 0.3, "centre": "Ge2", "centre's_charge": 1.73, "centre's_neighbours": [{"atoms": "Ge2–O5", "group": "OH(Si), which leaves", "length_ang": 2.269, "bond_order": 0.24, "charge": -0.91, "hydrogen_bonds_accepted": 0}, {"atoms": "Ge2–O1", "group": "OH", "length_ang": 1.777, "bond_order": 0.77, "charge": -0.88, "hydrogen_bonds_accepted": 0, "angle_from_the_leaving_atom": 87}, {"atoms": "Ge2–O3", "group": "OH", "length_ang": 1.782, "bond_order": 0.77, "charge": -0.86, "hydrogen_bonds_accepted": 0, "angle_from_the_leaving_atom": 83}, {"atoms": "Ge2–O4", "group": "OH", "length_ang": 1.809, "bond_order": 0.7, "charge": -0.9, "hydrogen_bonds_accepted": 0, "angle_from_the_leaving_atom": 171}, {"atoms": "Ge2–O7", "group": "O(N)", "length_ang": 1.844, "bond_order": 0.65, "charge": -0.58, "hydrogen_bonds_accepted": 1, "angle_from_the_leaving_atom": 81}], "other_changing_bonds": [{"atoms": "O5–H18", "length_ang": 1.086, "bond_order": 0.55}, {"atoms": "N8–H18", "length_ang": 1.438, "bond_order": 0.29}]}, {"point": "the products' complex", "molecules": "GeH₇NO₅ + SiH₄O + 2 H₂O", "free_energy_at_25_C_kJ_per_mol": {"ωB97M-V": 24.6, "PBE0-D3(BJ)": 27.2, "r²SCAN-D4": 16.5, "LC-ωPBE-D3(BJ)": 28.9, "ωB97M-V in C-PCM": 30.9}, "energy_without_thermal_terms_by_ωB97M-V_kJ_per_mol": -47.2, "centre": "Ge2", "centre's_charge": 1.72, "centre's_neighbours": [{"atoms": "Ge2–O5", "group": "OH(Si), which leaves", "length_ang": 4.069, "bond_order": 0, "charge": -0.91, "hydrogen_bonds_accepted": 1}, {"atoms": "Ge2–O1", "group": "OH", "length_ang": 1.808, "bond_order": 0.71, "charge": -0.89, "hydrogen_bonds_accepted": 0}, {"atoms": "Ge2–O3", "group": "OH", "length_ang": 1.805, "bond_order": 0.72, "charge": -0.89, "hydrogen_bonds_accepted": 0}, {"atoms": "Ge2–O4", "group": "OH", "length_ang": 1.85, "bond_order": 0.65, "charge": -0.93, "hydrogen_bonds_accepted": 0}, {"atoms": "Ge2–O7", "group": "O(N)", "length_ang": 2.007, "bond_order": 0.42, "charge": -0.59, "hydrogen_bonds_accepted": 1}, {"atoms": "Ge2–O9", "group": "OH", "length_ang": 1.822, "bond_order": 0.67, "charge": -0.85, "hydrogen_bonds_accepted": 1}]}], "barrier": {"at_25_C_kJ_per_mol": {"ωB97M-V": 60.1, "PBE0-D3(BJ)": 58.5, "r²SCAN-D4": 48.5, "LC-ωPBE-D3(BJ)": 63.7, "ωB97M-V in C-PCM": 67.2}, "range_over_the_methods_kJ_per_mol": 18.7, "that_range_as_percent_of_ωB97M-V's_barrier": 31, "by_ωB97M-V_it_runs": "from the separate reactants to saddle 2", "its_parts_by_ωB97M-V_kJ_per_mol": {"energy_in_a_vacuum": 25.8, "the_continuum": -25.5, "zero_point_energy": 2.1, "thermal_enthalpy": -1.2, "minus_T_times_entropy": 59.0}, "the_same_rise_by_the_structures'_B3LYP-D4_kJ_per_mol": 60.0}, "rates": [{"celsius": 25, "barrier_by_ωB97M-V_kJ_per_mol": 60.1, "log10_of_the_rate_per_second_with_1_mol_per_L_of_etchant": {"ωB97M-V": 2.3, "PBE0-D3(BJ)": 2.6, "r²SCAN-D4": 4.3, "LC-ωPBE-D3(BJ)": 1.6, "ωB97M-V in C-PCM": 1.0}, "log10_of_the_dilute_rate_constant_from_the_separate_reactants_by_ωB97M-V_L_per_mol_s": 2.3}, {"celsius": 80, "barrier_by_ωB97M-V_kJ_per_mol": 71.3, "log10_of_the_rate_per_second_with_1_mol_per_L_of_etchant": {"ωB97M-V": 2.3, "PBE0-D3(BJ)": 2.6, "r²SCAN-D4": 4.0, "LC-ωPBE-D3(BJ)": 1.8, "ωB97M-V in C-PCM": 1.3}}], "another_path": {"mechanism": "associative: the centre takes a new group, and the bond breaks afterwards", "points": ["the reactants' complex", "saddle 1", "intermediate 1", {"point": "saddle 3", "what": "Between the two ends of its descents, H26 moves from O11 to O5.", "unstable_mode_per_cm": "541i", "that_mode_mostly_changes": ["O11–H26", "O5–H26"], "free_energy_at_25_C_kJ_per_mol": {"ωB97M-V": 60.7, "PBE0-D3(BJ)": 58.4, "r²SCAN-D4": 44.4, "LC-ωPBE-D3(BJ)": 64.0, "ωB97M-V in C-PCM": 60.5}, "energy_without_thermal_terms_by_ωB97M-V_kJ_per_mol": -4.4, "centre": "Ge2", "centre's_charge": 1.72, "centre's_neighbours": [{"atoms": "Ge2–O5", "group": "OH(Si), which leaves", "length_ang": 2.006, "bond_order": 0.41, "charge": -0.89, "hydrogen_bonds_accepted": 0}, {"atoms": "Ge2–O1", "group": "OH", "length_ang": 1.801, "bond_order": 0.73, "charge": -0.86, "hydrogen_bonds_accepted": 1, "angle_from_the_leaving_atom": 87}, {"atoms": "Ge2–O3", "group": "OH", "length_ang": 1.8, "bond_order": 0.72, "charge": -0.87, "hydrogen_bonds_accepted": 0, "angle_from_the_leaving_atom": 86}, {"atoms": "Ge2–O4", "group": "OH", "length_ang": 1.812, "bond_order": 0.69, "charge": -0.85, "hydrogen_bonds_accepted": 1, "angle_from_the_leaving_atom": 88}, {"atoms": "Ge2–O7", "group": "O(N)", "length_ang": 1.891, "bond_order": 0.59, "charge": -0.66, "hydrogen_bonds_accepted": 0, "angle_from_the_leaving_atom": 178}], "other_changing_bonds": [{"atoms": "O5–H26", "length_ang": 1.182, "bond_order": 0.44}, {"atoms": "O11–H26", "length_ang": 1.239, "bond_order": 0.39}]}, {"point": "intermediate 2", "what": "an adduct", "molecules": "GeSiH₉NO₅ + 3 H₂O", "free_energy_at_25_C_kJ_per_mol": {"ωB97M-V": 55.9, "PBE0-D3(BJ)": 55.6, "r²SCAN-D4": 43.9, "LC-ωPBE-D3(BJ)": 60.7, "ωB97M-V in C-PCM": 50.8}, "energy_without_thermal_terms_by_ωB97M-V_kJ_per_mol": -11.8, "centre": "Ge2", "centre's_charge": 1.73, "centre's_neighbours": [{"atoms": "Ge2–O5", "group": "OH(Si), which leaves", "length_ang": 2.023, "bond_order": 0.38, "charge": -0.85, "hydrogen_bonds_accepted": 0}, {"atoms": "Ge2–O1", "group": "OH", "length_ang": 1.807, "bond_order": 0.7, "charge": -0.84, "hydrogen_bonds_accepted": 1, "angle_from_the_leaving_atom": 86}, {"atoms": "Ge2–O3", "group": "OH", "length_ang": 1.796, "bond_order": 0.73, "charge": -0.86, "hydrogen_bonds_accepted": 0, "angle_from_the_leaving_atom": 83}, {"atoms": "Ge2–O4", "group": "OH", "length_ang": 1.797, "bond_order": 0.73, "charge": -0.86, "hydrogen_bonds_accepted": 1, "angle_from_the_leaving_atom": 87}, {"atoms": "Ge2–O7", "group": "O(N)", "length_ang": 1.892, "bond_order": 0.59, "charge": -0.66, "hydrogen_bonds_accepted": 0, "angle_from_the_leaving_atom": 178}]}, {"point": "saddle 4", "what": "Between the two ends of its descents, Ge2–O5 breaks.", "unstable_mode_per_cm": "68i", "that_mode_mostly_changes": ["Ge2–O5"], "free_energy_at_25_C_kJ_per_mol": {"ωB97M-V": 51.9, "PBE0-D3(BJ)": 56.4, "r²SCAN-D4": 46.9, "LC-ωPBE-D3(BJ)": 59.2, "ωB97M-V in C-PCM": 52.3}, "energy_without_thermal_terms_by_ωB97M-V_kJ_per_mol": -12.1, "note": "By ωB97M-V, with the thermal terms, it lies under a neighbouring minimum, and so is no barrier from that side.", "centre": "Ge2", "centre's_charge": 1.76, "centre's_neighbours": [{"atoms": "Ge2–O5", "group": "OH(Si), which leaves", "length_ang": 2.566, "bond_order": 0.12, "charge": -0.89, "hydrogen_bonds_accepted": 0}, {"atoms": "Ge2–O1", "group": "OH", "length_ang": 1.778, "bond_order": 0.77, "charge": -0.85, "hydrogen_bonds_accepted": 0, "angle_from_the_leaving_atom": 78}, {"atoms": "Ge2–O3", "group": "OH", "length_ang": 1.786, "bond_order": 0.74, "charge": -0.84, "hydrogen_bonds_accepted": 1, "angle_from_the_leaving_atom": 76}, {"atoms": "Ge2–O4", "group": "OH", "length_ang": 1.776, "bond_order": 0.77, "charge": -0.86, "hydrogen_bonds_accepted": 0, "angle_from_the_leaving_atom": 80}, {"atoms": "Ge2–O7", "group": "O(N)", "length_ang": 1.81, "bond_order": 0.69, "charge": -0.63, "hydrogen_bonds_accepted": 0, "angle_from_the_leaving_atom": 178}]}, "the products' complex"], "barrier_at_25_C_kJ_per_mol": {"ωB97M-V": 60.7, "PBE0-D3(BJ)": 58.4, "r²SCAN-D4": 46.9, "LC-ωPBE-D3(BJ)": 64.0, "ωB97M-V in C-PCM": 60.5}}, "net_reaction": {"about": "That bond's reaction with the neutral reagent, between separate molecules in the continuum with no explicit water, each at 1 mol/L but for water, which is pure. Against eight measured equilibria, ωB97M-V's net reactions are 28 kJ/mol (109%) too favourable for the four in which HF replaces a borate's OH, and 6 (47%) off on average for the rest.", "smiles": "NO + [OH][Ge]([OH])([OH])[O][SiH3] >> N[O][Ge]([OH])([OH])[OH] + O[SiH3]", "free_energy_at_25_C_kJ_per_mol": {"ωB97M-V": 14.2, "PBE0-D3(BJ)": 15.7, "r²SCAN-D4": 12.2, "LC-ωPBE-D3(BJ)": 17.5, "CCSD(T)": 14.0, "ωB97M-V in C-PCM": 16.1}, "energy_without_thermal_terms_by_ωB97M-V_kJ_per_mol": 15.8}, "other_saddles_or_held_points": {"about": "These are the structures' own B3LYP-D4 energies, with no thermal terms, above the reactants' complex. None is on the paths above.", "list": [{"between": ["intermediate 1", "an adduct"], "is_a_saddle": true, "energy_kJ_per_mol": 27.1, "changing_bonds_ang": ["Ge–O 2.74"]}, {"between": ["intermediate 1", "an adduct"], "is_a_saddle": true, "energy_kJ_per_mol": 38.5, "changing_bonds_ang": ["O–H 1.29", "O–H 1.14"]}, {"between": ["the products' complex", "an adduct"], "is_a_saddle": true, "energy_kJ_per_mol": 44.5, "changing_bonds_ang": ["Ge–O 2.54"]}, {"between": ["intermediate 2", "an adduct"], "is_a_saddle": true, "energy_kJ_per_mol": 59.3, "changing_bonds_ang": ["O–H 1.56", "O–H 1.55", "O–H 1.21", "O–H 1.02", "O–H 1.20", "O–H 1.02"]}, {"between": ["an adduct", "an adduct"], "is_a_saddle": true, "energy_kJ_per_mol": 62.1, "changing_bonds_ang": ["O–H 1.45", "O–H 1.30", "O–H 1.13", "O–H 1.06"]}]}, "starts_in_the_search": 10229, "series": ["Ge–OSiH₃, with OH or F on the centre, in which what changes is the number of F groups on the centre", "Ge(OH)₃–OSiH₃ with each etchant"], "structures_ang": {"the separate cluster": ["O 1.865 -1.162 -1.121", "Ge 0.266 -0.451 -0.840", "O -0.191 0.815 -1.991", "O -1.086 -1.580 -1.021", "O 0.420 0.152 0.808", "Si -0.483 0.978 1.921", "H 1.944 -1.561 -2.004", "H 0.478 1.516 -2.065", "H -0.996 -2.368 -0.460", "H -0.630 2.396 1.510", "H 0.240 0.899 3.210", "H -1.827 0.366 2.054"], "the reactants' complex": ["O -0.050 -0.406 2.375", "Ge 0.513 -1.044 0.819", "O -0.766 -1.817 -0.115", "O 1.353 0.211 -0.131", "O 1.693 -2.304 1.182", "Si 3.315 -2.533 0.968", "O -2.572 -0.009 -0.638", "N -2.287 0.745 -1.774", "O -1.912 1.393 1.462", "O 0.333 0.261 -2.696", "O 0.307 2.619 0.449", "H -0.769 0.257 2.217", "H -1.479 -1.136 -0.364", "H 1.032 1.128 0.108", "H 3.647 -3.849 1.560", "H 3.657 -2.532 -0.476", "H 4.089 -1.466 1.650", "H -0.530 2.306 0.873", "H -2.331 1.755 -1.571", "H -1.326 0.540 -2.155", "H -2.972 0.557 -2.521", "H -2.685 1.786 1.892", "H 0.420 -0.617 -3.099", "H -2.248 0.869 0.663", "H 0.787 0.186 -1.822", "H 0.781 3.101 1.143"], "saddle 1": ["O -1.447 1.664 -0.136", "Ge -1.651 -0.059 -0.472", "O -3.091 -0.055 -1.549", "O -2.265 -1.151 0.769", "O -0.361 -0.740 -1.514", "Si -0.407 -1.452 -3.010", "O 0.557 -0.218 1.106", "N 1.675 -0.332 0.284", "O -0.300 -2.390 2.242", "O 2.752 2.330 0.468", "O 0.369 2.246 1.871", "H -0.836 1.897 0.603", "H -3.102 0.707 -2.148", "H -1.586 -1.609 1.323", "H -1.310 -2.628 -3.009", "H -0.860 -0.488 -4.042", "H 0.980 -1.883 -3.304", "H 2.319 -1.060 0.625", "H 0.183 -1.582 1.892", "H 2.192 0.577 0.236", "H 1.350 -0.588 -0.666", "H -0.380 -2.251 3.198", "H 2.661 2.865 -0.334", "H 1.964 2.550 1.014", "H 0.487 1.251 1.763", "H 0.107 2.402 2.791"], "intermediate 1": ["O 0.930 0.390 -2.768", "Ge 0.420 -0.049 -1.100", "O 1.506 0.159 0.327", "O -1.152 -0.936 -0.908", "O -0.402 1.616 -0.829", "Si -0.498 2.975 -1.742", "O 1.308 -1.785 -1.386", "N 1.686 -2.494 -0.244", "O -0.678 -2.666 1.190", "O -0.466 -0.639 3.058", "O -1.452 1.553 1.705", "H 1.476 -0.307 -3.165", "H 1.283 0.980 0.793", "H -1.865 -0.294 -0.761", "H 0.844 3.527 -2.062", "H -1.223 2.740 -3.017", "H -1.247 3.989 -0.955", "H -1.081 1.623 0.791", "H 2.096 -3.390 -0.540", "H 2.391 -1.968 0.294", "H 0.853 -2.679 0.386", "H -1.071 -2.134 0.461", "H -1.045 -0.748 3.827", "H -0.593 -2.007 1.921", "H -0.816 0.157 2.586", "H -1.204 2.383 2.139"], "saddle 2": ["O -0.735 1.780 0.241", "Ge -1.104 0.709 -1.128", "O -1.080 1.373 -2.782", "O -2.911 0.637 -1.067", "O 1.137 0.558 -1.455", "Si 2.406 1.595 -1.225", "O -0.906 -1.105 -0.863", "N 0.400 -1.663 -0.775", "O 0.269 -2.074 2.229", "O -2.391 -2.112 1.274", "O 0.836 0.699 2.230", "H -0.124 1.381 0.906", "H -0.177 1.372 -3.135", "H -3.226 0.425 -0.175", "H 2.829 1.623 0.197", "H 1.961 2.945 -1.641", "H 3.556 1.165 -2.058", "H 1.131 -0.490 -1.171", "H 0.516 -1.983 0.200", "H 0.406 -2.477 -1.396", "H -0.695 -2.101 2.049", "H 0.480 -1.118 2.289", "H -2.001 -1.732 0.456", "H -2.966 -1.412 1.619", "H 1.781 0.884 2.109", "H 0.607 1.122 3.073"], "the products' complex": ["O 2.707 -1.159 -0.881", "Ge 1.694 0.278 -1.301", "O 2.046 1.969 -0.779", "O 2.511 0.478 -2.948", "O -1.189 1.436 1.326", "Si -2.545 1.534 0.383", "O 0.938 0.068 0.546", "N 0.748 -1.221 1.053", "O 0.013 -0.035 -1.932", "O -1.187 -2.157 -0.752", "O -0.586 -0.384 3.401", "H 3.275 -1.397 -1.631", "H 1.758 2.125 0.135", "H 2.279 1.323 -3.363", "H -3.566 2.235 1.195", "H -3.046 0.184 0.016", "H -2.284 2.299 -0.862", "H -2.070 -1.898 -0.444", "H 0.037 -1.737 0.476", "H 0.027 -0.034 -2.903", "H 0.375 -1.119 2.025", "H 1.640 -1.737 1.050", "H -0.382 0.982 0.951", "H -0.873 -1.393 -1.296", "H -1.318 -0.950 3.690", "H -1.002 0.312 2.849"], "saddle 3": ["O 0.363 1.395 -0.252", "Ge -1.045 0.302 -0.513", "O -1.579 -0.118 -2.180", "O -1.799 -0.646 0.836", "O 0.277 -1.191 -0.727", "Si 0.686 -2.031 -2.107", "O -2.304 1.690 -0.260", "N -1.723 2.991 -0.124", "O -0.133 -0.544 3.065", "O 2.839 0.933 0.719", "O 1.651 -1.387 1.255", "H -0.065 2.287 -0.135", "H -2.264 0.504 -2.472", "H -1.584 -1.587 0.732", "H -0.436 -2.881 -2.564", "H 1.099 -1.108 -3.188", "H 1.835 -2.892 -1.733", "H 2.245 -0.591 1.140", "H -2.121 3.388 0.732", "H -2.089 3.553 -0.898", "H -0.445 -1.170 3.737", "H -0.850 -0.507 2.390", "H 1.974 1.181 0.302", "H 3.478 0.903 -0.009", "H 1.044 -1.146 2.014", "H 0.943 -1.327 0.240"], "intermediate 2": ["O 0.953 1.432 -0.651", "Ge -0.657 0.621 -0.781", "O -1.156 0.114 -2.431", "O -1.481 0.014 0.696", "O 0.366 -1.125 -0.812", "Si 0.397 -2.292 -2.024", "O -1.632 2.241 -0.824", "N -2.524 2.404 0.284", "O -0.240 -0.918 2.926", "O 3.163 0.698 0.792", "O 1.746 -1.573 1.207", "H 0.811 2.390 -0.579", "H -1.812 0.733 -2.786", "H -2.086 0.772 0.927", "H -0.959 -2.828 -2.258", "H 0.972 -1.736 -3.265", "H 1.278 -3.362 -1.498", "H 2.360 -0.795 1.199", "H -3.447 2.584 -0.122", "H -2.241 3.270 0.752", "H -0.753 -1.665 3.270", "H -0.752 -0.586 2.146", "H 3.244 1.302 1.547", "H 2.386 1.029 0.279", "H 1.107 -1.401 1.947", "H 0.955 -1.323 0.058"], "saddle 4": ["O 1.310 0.762 -2.334", "Ge 0.863 -0.250 -0.943", "O 1.550 0.331 0.599", "O -0.798 -0.879 -0.926", "O -0.426 1.918 -0.472", "Si -0.731 3.121 -1.572", "O 1.818 -1.754 -1.263", "N 1.584 -2.826 -0.334", "O -0.483 -3.043 1.570", "O -0.240 -0.518 2.654", "O -1.947 1.305 1.575", "H 1.732 0.234 -3.032", "H 1.300 1.265 0.715", "H -1.442 -0.180 -0.730", "H 0.541 3.800 -1.905", "H -1.333 2.565 -2.807", "H -1.674 4.095 -0.968", "H -1.034 1.781 0.320", "H 1.469 -3.655 -0.926", "H 2.477 -2.956 0.153", "H -1.316 -3.150 1.086", "H 0.207 -2.918 0.864", "H -0.428 -1.435 2.337", "H 0.496 -0.237 2.071", "H -2.107 1.999 2.232", "H -1.388 0.624 2.037"]}, "run_times": ["search by a learned potential (OrbMol-v2) plus a model of solvation (26 atoms): 745 s on 32 vCPUs (AMD EPYC).", "convergence of saddles, with the descents to their ends, by B3LYP-D4 in C-PCM water, in PySCF, 9 runs (26 atoms): 318 to 800 s each on 8 vCPUs (AMD EPYC, Intel Xeon).", "relaxation of the lowest candidates by B3LYP-D4 in C-PCM water, in PySCF, 4 runs (26 atoms): 322 to 476 s each on 8 vCPUs (Intel Xeon).", "vibrations by B3LYP-D4 in C-PCM water, in PySCF, 8 runs (26 atoms): 741 to 1,294 s each on 16 vCPUs (AMD EPYC, Intel Xeon).", "def2-TZVPD single points in PySCF, in four functionals in SMD water, and in ωB97M-V also in C-PCM and a vacuum, 17 runs (5 to 26 atoms): 28 to 1,587 s each on 4 vCPUs (AMD EPYC, Intel Xeon).", "search by a learned potential (OrbMol-v2) plus a model of solvation, 3 runs (11 to 14 atoms): 72 to 363 s each on 16 vCPUs (AMD EPYC).", "relaxation of the lowest candidates by B3LYP-D4 in C-PCM water, in PySCF, 5 runs (5 to 14 atoms): 17 to 307 s each on 4 vCPUs (AMD EPYC, Intel Xeon).", "vibrations by B3LYP-D4 in C-PCM water, in PySCF, 5 runs (5 to 14 atoms): 15 to 275 s each on 4 vCPUs (AMD EPYC, Intel Xeon).", "search by a learned potential (OrbMol-v2) plus a model of solvation, 2 runs (5 to 6 atoms): 18 to 72 s each on 4 vCPUs (AMD EPYC)."]}